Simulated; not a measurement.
{"capacitor": "A film of wurtzite Al₀.₇₅Y₀.₂₅N (0001), 8 cation planes thick, at the polar bulk's lattice, between Zr(0001) electrodes", "model": "It's a periodic stack at 0 K, which starts as one domain with abrupt, coherent interfaces, though the search may move their outermost anions. One slab of the electrode joins the film's top to the next image's bottom, which shorts the capacitor. The cell's area is 37.3 Å², each plane has 4 of the film's cations, and the electrodes are strained onto it. The alloy is one ordered arrangement, with the same composition in every layer, and its rarer cations in zigzag chains of neighbours across the film, so its gap can differ from a random alloy's. Unless a change is named, the film starts stoichiometric, in whole bilayers. Polarisation is counted from the flat, layered form's, so it points to the metal-polar face.", "method": "Plane-wave PAW DFT in VASP 6.6.1 at 520 eV, with 4 irreducible k-points, Gaussian smearing of 0.15 eV and no spin. For each face the learned potential PET-MAD proposed structures, from a basin-hopping search of the registry and the outermost atoms' places, at one orientation of the electrode. Where it found several low ones, they were ranked by three DFT steps each, in a film of 6 cation planes whose middle was held as in the bulk. The whole stack's atoms and its third cell vector were then relaxed in r²SCAN+rVV10, with PET-MAD proposing the steps. Every other method is a single point on that structure. A barrier is the distance from the Fermi level to the film's band edge, extrapolated to its outermost cations along the straight line of the electrostatic potential at its middle's atoms, whose slope is the field. In a polar (001) fluorite that line is fitted with a tail from each face, which falls to 31% a plane, so its field is the one that the middle would have without the faces' distortions. r²SCAN+rVV10's edges are those of a crystal that repeats the film's middle, on a Γ-centred mesh and without spin–orbit coupling. Each other method's edges are those, moved by its difference from r²SCAN+rVV10 in the bulk. r²SCAN+rVV10, PBEsol, LDA and RPBE, whose gaps are too small, are each self-consistent in the whole stack. The values with HSE06's edges keep r²SCAN+rVV10's potential and Fermi level in the stack. The polarisation is the Berry phase of the crystal that repeats the middle, and the displacement field adds the electrons' response to the film's field, by PBEsol's optical permittivity. A layer's offset is null where it lacks a fifth or more of the bulk's anions. A contact is a pair within 1.2 times the sum of its covalent radii, and isn't a bond where anions lie between two metals.", "known_errors": "These ideal interfaces miss our marks against measured ones, which are rough, oxidised and full of defects. Our 52 barriers with HSE06's edges are a mean of 0.6 eV (28%) off, counting three that we couldn't calculate as wholly wrong, and their changes between electrodes 0.47 eV (94%), with 71% of signs right. In GaN the Fermi level always came out too near the valence band, by up to 1.2 eV. In our own tests, HSE06 in the whole stack differed from its edges alone by a mean of 0.15 eV, and by up to 0.7 (25%). An electrode twice as thick moved two stacks' barriers by up to 0.07 eV (3%), and Quantum ESPRESSO matched VASP's PBEsol barriers to a mean of 0.01 eV (under 1%). The barriers' changes on switching also miss our mark. Eight are a mean of 0.7 eV (130%) from measured ones, which is worse than guessing no change. SrRuO₃'s screening length on BaTiO₃ is 2.1 and 3.4 times two measured ones. An electrode twice as thick moved two stacks' changes by 0.05 eV (14 and 10%). Faces of nearly the same energy can have very different barriers, and the search can miss a lower one. Between HfO₂, Hf₀.₅Zr₀.₅O₂ and ZrO₂ on one electrode, beyond the usual shift between those films, 30% of the barriers differed by over 0.25 eV (14% of their mean), and the worst by 2.5 eV, which can reverse the change on switching. So such a difference may come from the face that was found, and not from the film or electrode.", "doubts": ["Some of these results are doubtful; see the notes after them."], "the_film's_bulk": {"lattice": "stress-free", "atoms_in_its_cell": 16, "that_cell's_r²SCAN+rVV10_edges_A": [6.498, 6.688, 5.12], "angles_deg": [90.0, 90.0, 121.0], "gaps_eV": {"r²SCAN+rVV10": 3.31, "PBEsol": 2.75, "LDA": 2.81, "RPBE": 2.88, "TASK": 4.33, "HSE06": 4.06}, "the_polar_phase's_r²SCAN+rVV10_polarisation_across_the_film_uC_per_cm2": 114.9, "its_PBEsol_optical_permittivity": 5.39}, "the_electrodes": {"crystal": "hcp Zr", "face": "Zr(0001)", "r²SCAN+rVV10_bulk_a_b_c_A": [3.236, 3.236, 5.14], "principal_strains_to_fit_the_film_percent": [3.3, -0.6], "atomic_planes": 4, "atoms_in_its_first_plane": {"Zr": 4}}, "on_switching": {"about": "The downward state is the upward one inverted. Each polarity has its own lowest interfaces, so these include any change in their bonding or registry, which a real electrode may not follow. The effective screening length is ε₀ times the barrier's change over the displacement field's, and is negative where that bonding outweighs the imperfect screening.", "either_electrode": {"electron_barrier_with_the_polarisation_pointing_away_less_towards_it_eV": {"the_methods_agree_in_sign": "yes"}}}, "polarised_upwards": {"outcome": "It stays polar, with 104% of the bulk's polarisation across its middle.", "between_the_outermost_cation_planes_A": 18.04, "barriers_at_the_bottom_and_top_eV": {"HSE06's edges on r²SCAN+rVV10's line-up": {"for_electrons": [0.31, 1.54], "for_holes": [3.72, 2.48]}, "r²SCAN+rVV10": {"for_electrons": [0.22, 1.45], "for_holes": [3.06, 1.83]}, "PBEsol": {"for_electrons": [0.0, 1.11], "for_holes": [2.72, 1.61]}, "LDA": {"for_electrons": [0.05, 1.15], "for_holes": [2.73, 1.62]}, "RPBE": {"for_electrons": [0.07, 1.2], "for_holes": [2.77, 1.65]}, "PBEsol_on_a_finer_k-mesh": {"for_electrons": [-0.01, 1.11], "for_holes": [2.73, 1.61]}}, "r²SCAN+rVV10_in_the_middle": {"upward_polarisation_of_its_structure_at_no_field_uC_per_cm2": 119.3, "upward_displacement_field_uC_per_cm2": 122.5, "strain_across_the_film_percent": 0.3}, "r²SCAN+rVV10_cation_planes_from_the_bottom": {"height_A": [0.0, 2.59, 5.16, 7.73, 10.29, 12.87, 15.47, 18.04], "cations'_offset_above_their_layer's_anions_A": [2.15, 0.6, 0.59, 0.59, 0.59, 0.61, 0.61, 0.6], "that_offset_in_the_bulk_A": [0.57, 0.57, 0.57, 0.57, 0.57, 0.57, 0.57, 0.57], "states_at_the_Fermi_level_per_eV_and_cation": [0.11, 0.0088, 0.0013, 0.00013, 0.00012, 0.0008, 0.0061, 0.05], "cations'_mean_Bader_charge_e": [1.18, 2.27, 2.28, 2.28, 2.28, 2.28, 2.28, 1.49]}, "r²SCAN+rVV10_interfaces": {"bottom": {"outermost_cations_to_the_electrode's_first_plane_A": 2.28, "that_plane's_buckling_A": 0.1, "outermost_non-metals'_heights_beyond_those_cations_A": {"N": [0.68, 0.81, 3.56, 3.56]}, "contacts_from_the_film_to_the_electrode": [{"pair": "N–Zr", "per_nm2": 48.3, "shortest_and_mean_A": [2.21, 2.32]}, {"pair": "Al–Zr", "per_nm2": 24.2, "shortest_and_mean_A": [2.83, 2.91]}, {"pair": "Y–Zr", "per_nm2": 10.7, "shortest_and_mean_A": [3.05, 3.41]}], "this_face_has_reacted": "The electrode took 2 of the film's N in each cell, against 4 of its cations in a plane.", "Bader_charge_of_the_electrode's_nearer_half_e_per_nm2": 16.52, "outermost_non-metals'_mean_Bader_charges_e": {"N": -2.1}, "search": "Of 192 structures relaxed on PET-MAD, no other was distinct and low enough to try in DFT."}, "top": {"outermost_cations_to_the_electrode's_first_plane_A": 2.51, "that_plane's_buckling_A": 0.42, "outermost_non-metals'_heights_beyond_those_cations_A": {"N": [-0.82, -0.81, -0.72, -0.03]}, "contacts_from_the_film_to_the_electrode": [{"pair": "N–Zr", "per_nm2": 2.7, "shortest_and_mean_A": [2.29, 2.29]}, {"pair": "Al–Zr", "per_nm2": 24.2, "shortest_and_mean_A": [2.9, 3.09]}, {"pair": "Y–Zr", "per_nm2": 10.7, "shortest_and_mean_A": [3.25, 3.6]}], "Bader_charge_of_the_electrode's_nearer_half_e_per_nm2": 2.14, "outermost_non-metals'_mean_Bader_charges_e": {"N": -2.29}, "search": "PET-MAD relaxed 192 structures, and DFT tried 4. In J/m² over the chosen one they had 0.04, 0.00, 0.08, 0.32 in r²SCAN+rVV10, roughly, and -0.01, 0.00, 0.08, 0.18 on PET-MAD."}}, "r²SCAN+rVV10_structure": {"formula": "Y8N32Al24Zr16", "cell_A": [[6.498, 0.0, 0.0], [-3.441, 5.734, 0.0], [0.119, 2.109, 30.543]]}}, "notes_on_the_results": {"doubts": ["In this stack, the bottom face reacted in the search and isn't abrupt, as the electrode took 2 of the film's N in each cell, against 4 of its cations in a plane.", "In this stack, in r²SCAN+rVV10 a band edge at a face is within 0.3 eV of the Fermi level or past it, so carriers may spill into the film and screen it more than they would with the true gap."]}, "run_times": ["r²SCAN+rVV10 relaxation of the film's bulk crystal in VASP (16 atoms): 2,706 s on 32 vCPUs (AMD EPYC).", "r²SCAN+rVV10, PBEsol, LDA, RPBE, TASK band edges of the film's bulk crystal in VASP (16 atoms): 97 s on 32 vCPUs (AMD EPYC).", "HSE06 band edges of the film's bulk crystal in VASP (16 atoms): 1,604 s on 32 vCPUs (AMD EPYC).", "r²SCAN+rVV10 Berry phases and PBEsol optical permittivity of the film's bulk crystal in VASP (16 atoms): 732 s on 32 vCPUs (AMD EPYC).", "r²SCAN+rVV10 relaxation of an electrode's bulk crystal in VASP (2 atoms): 716 s on 16 vCPUs (AMD EPYC).", "search for an interface's structure with the learned potential PET-MAD, 2 runs (48 atoms): 158 to 215 s each on 32 vCPUs (AMD EPYC, Intel Xeon).", "first relaxation of a capacitor with the learned potential PET-MAD, 5 runs (64 to 80 atoms): 13 to 26 s each on 8 vCPUs (Intel Xeon).", "r²SCAN+rVV10 relaxation of a capacitor in VASP, with steps from PET-MAD, 5 runs (64 to 80 atoms): 650 to 1,748 s each on 32 vCPUs (AMD EPYC).", "r²SCAN+rVV10 single point of a capacitor in VASP, with Bader charges by critic2 (80 atoms): 534 s on 32 vCPUs (AMD EPYC).", "PBEsol, LDA, RPBE single points of a capacitor in VASP (80 atoms): 262 s on 32 vCPUs (AMD EPYC).", "PBEsol single point of a capacitor in VASP (80 atoms): 302 s on 32 vCPUs (AMD EPYC).", "r²SCAN+rVV10 single point of a capacitor with spin in VASP (80 atoms): 1,150 s on 32 vCPUs (Intel Xeon).", "single points of a capacitor in VASP, with no result: 651 s on 32 vCPUs (AMD EPYC).", "r²SCAN+rVV10 band edges and Berry phase of a crystal that repeats the film's middle in VASP (16 atoms): 101 s on 32 vCPUs (Intel Xeon)."]}